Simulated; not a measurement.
{"formula": "ScTiAl4", "space_group": "F-43m", "property": "plasma frequency and Fermi velocity", "method": {"name": "r²SCAN", "program": "The DFT code and BoltzTraP2 26.3.1", "known_error": "In our tests on 28 metals, its plasma frequencies missed the measured ones by 13% in the median and were mostly too high, most of all in the magnets Fe and FeSn, at 1.7 and 2.6 times the measured."}, "notes": ["BoltzTraP2 interpolated the bands from 195 irreducible k-points. The sums over the Fermi surface are at 300 K, without spin–orbit coupling. The plasma frequency is Drude's, unscreened. All electrons are taken to have one mean free path λ, which isn't calculated. Correlations that make electrons heavier are left out.", "These are the figures of the magnetic order that is given, and can change much with that order.", "The remaining notes are on the crystal's structure and ground state.", "r²SCAN can give a metal moments that are too large, or that the real one lacks, and can choose the wrong order."], "structure": {"cell": {"a": 7.412}, "sites": [["Sc", "4a", 0, 0, 0], ["Ti", "4c", 0.25, 0.25, 0.25], ["Al", "16e", 0.6247, 0.6247, 0.6247]], "relaxed_in": "r²SCAN", "starting_structure": "a calculated one from the Alexandria database"}, "values": {"plasma_frequency_eV": 2.91, "rms_fermi_velocity_1e5_m_per_s": 3.62, "resistivity_times_mean_free_path_1e-16_ohm_m2": 24.0, "spin_polarisation_of_current_percent": -80}, "ground_state": {"method": "r²SCAN", "program": "dft", "energy_above_hull_meV_per_atom": 53, "magnetic_order": "ferromagnetic"}, "notes_on_the_results": {"notes": ["The mean plasma frequency is 0.93 eV for the majority spin and 2.76 eV for the minority spin, which add in squares. In these sums the two spins have 0.14 and 0.28 states per eV and atom, with root-mean-square velocities of 1.98 and 4.21 × 10⁵ m/s. With one relaxation time, the current's spin polarisation is 80%, in favour of the minority spin."]}, "run_times": {"this_property": ["r²SCAN single point with band energies, 2 runs (6 atoms, 1,024 k-points, spin-polarised): 19 s (bands at 35 k-points) and 19 s (bands at 73 k-points) on 4 vCPUs (AMD EPYC).", "r²SCAN single point with band energies, 3 runs (6 atoms, 1,024 k-points, spin-polarised): from 10 s (bands at 195 k-points) to 21 s (bands at 320 k-points) on 16 vCPUs (AMD EPYC), summing to 51 s.", "BoltzTraP2, band interpolation and Boltzmann transport, 3 runs (6 atoms, 11 bands): from 9 s (35 irreducible k-points) to 10 s (195 irreducible k-points) on 4 vCPUs (AMD EPYC), summing to 29 s.", "Together these used 18 vCPU-minutes."]}}